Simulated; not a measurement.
{"formula": "BaMgTe2", "space_group": "Pnma", "property": "point defect", "of": {"defect": "F on Te's site", "site": ["Te", "4c", 0.1259, 0.25, 0.7535]}, "method": {"name": "r²SCAN+rVV10 supercell at one k-point, searched from several starting structures in PBEsol, corrected for its size, and set against HSE06's band edges", "program": "VASP 6.6.1, with our DFT code for the band edges and the permittivity, and pydefect 0.10.1 for the correction"}, "notes": ["Charges from +1 to −1 were calculated, in a supercell of 64 atoms whose images lie 12.2 Å apart. There, at one mean-value k-point, away from Γ, VASP relaxed twelve defect structures with PBEsol, and then, with r²SCAN+rVV10, the best at each charge that the defect held. A relaxation stops, often at its first step in the second functional, once it is predicted to gain under 4 meV more in the first or 8 meV in the second, and that gain is counted. One that runs out of steps may have up to 50 meV left. The size correction (after Kumagai and Oba) uses a static permittivity of 11 to 25 by axis. Of two sites it is on the one that is lowest at a charge of +1, by 0.55 eV in PBEsol. Its other charges were started only there, and on another site its levels may differ.", "The remaining notes are on the crystal's structure and ground state.", "The gap in r²SCAN+rVV10 is typically 20 to 30% too narrow, by our tests.", "With spin–orbit coupling a gap in r²SCAN+rVV10 is usually too narrow, so it needn't be nearer the real one than the gap without."], "caution": "Some of these results are doubtful; see the notes after them.", "values": {"host_band_gap_eV": 1.95, "stable_charges": [1, -1], "further_charges_may_be_stable": true, "transition_levels": [{"charges": "+1/-1", "above_valence_band_eV": 1.9, "below_conduction_band_eV": 0.05}], "formation_energy_with_fermi_level_at_valence_band_top_eV": {"+1": -0.45, "-1": 3.35}, "formation_energy_with_fermi_level_in_mid_gap_eV": 0.53, "growth_for_these_energies": {"favours_the_defect": "most", "chemical_potentials_from_elements_at_0_K_eV": {"F": -5.81, "Te": -2.06}, "in_equilibrium_with": ["the phases into which the crystal would decompose, in its place", "elemental Mg", "solid MgTe from the Materials Project", "solid MgF₂ from the Materials Project"]}}, "structure": {"cell": {"a": 8.009, "b": 4.632, "c": 14.987}, "sites": [["Ba", "4c", 0.1248, 0.25, 0.1408], ["Mg", "4c", 0.4112, 0.25, 0.8927], ["Te", "4c", 0.1259, 0.25, 0.7535], ["Te", "4c", 0.2201, 0.25, 0.4765]], "relaxed_in": "r²SCAN+rVV10", "starting_structure": "a calculated one from the Alexandria database"}, "ground_state": {"method": "r²SCAN+rVV10", "program": "our DFT code", "energy_above_hull_meV_per_atom": 37, "magnetic_order": "none"}, "notes_on_the_results": {"notes": ["Aligned by the mean electrostatic potential, HSE06's valence-band top lies 0.27 eV below r²SCAN+rVV10's, and its conduction-band bottom 0.14 eV above r²SCAN+rVV10's, whose gap is 1.55 eV with the supercell's settings. These values leave out spin–orbit coupling, which narrows the ground state's gap by 0.12 eV. Unless it is said below, a deep level stays put while those edges move, so its depth changes by that edge's shift.", "The level (+1/−1) is where those two charges cross, but the charge 0 may be stable between them, since the search for a trapped electron found only one that has at most a quarter of its orbital on any one atom, and whose depth this method can't give. The charge of −1 may not be stable at all, since the state at a charge of 0 may lie lower.", "At a charge of +1, it has 1 Mg at 1.91 Å and 2 Ba at 2.78 Å, where Te had 2 Mg at 2.79 to 3.09 Å and 4 Ba at 3.45 to 3.49 Å (of which 2 Ba are now 4.47 to 4.51 Å away and 1 Mg is now 4.60 Å away), and lies 1.4 Å off the site. At a charge of −1, it has 1 Mg at 1.92 Å and 2 Ba at 2.62 Å, where Te had 2 Mg at 2.79 to 3.09 Å and 4 Ba at 3.45 to 3.49 Å (of which 2 Ba are now 4.81 Å away and 1 Mg is now 3.66 Å away), and lies 1.8 Å off the site, and one Mg atom has moved 1.0 Å towards the defect's site.", "These energies put the crystal 37 meV per atom above its competing phases of other formulas, so it is taken as level with them, which narrows the chemical potentials' range or fixes them.", "These further numbers aren't settled. A state at a charge of 0 isn't counted, since a carrier might trap itself more deeply. If it is counted, then by r²SCAN+rVV10's own states, at +1, 0 and −1, (+1/0) lies 0.04 eV inside the conduction band. At a charge of 0 the search for a trapped electron found one that is bound by 0.07 eV, but only 16% of it lies on its leading atom. The distortion that traps the electron costs 0.77 eV, so that its light would peak at 1.11 eV.", "F₂ is taken as no richer than at 1000 K and 1 bar, and all else is at 0 K. With the Fermi level less than 0.45 eV above the valence-band top its energy is below zero, so it would form until it had pushed the Fermi level back.", "The level (+1/−1) lies so near the conduction-band bottom that the charge −1 may not be stable. Only the nearest neighbours are listed, so longer bonds may be left out."], "on_the_method": {"known_error": "Twenty donors' levels were 0.15 eV from measured ones on average, but the seven deeper than 0.1 eV were 0.4 off and the worst 1.4; formation energies were 0.5 eV off for Schottky and Frenkel pairs, nearly all in halides, and a like calculation of neutral oxygen vacancies was 0.8 eV off."}}, "run_times": {"this_property": ["Our DFT code, r²SCAN single point, 2 runs (16 atoms): 25 s (24 k-points) and 34 s (72 k-points) on 4 vCPUs (Intel Xeon).", "Our DFT code, r²SCAN single point with band energies (16 atoms, 24 k-points, bands at 86 k-points): 40 s on 4 vCPUs (Intel Xeon 6975P-C).", "Our DFT code, r²SCAN single point with band energies (16 atoms, 24 k-points, bands at 7 k-points): 5 s on 16 vCPUs (AMD EPYC).", "Our DFT code, HSE06 single point (16 atoms, 30 k-points): 90 s on 32 vCPUs (AMD EPYC).", "Our DFT code, r²SCAN single point with band energies (16 atoms, 32 k-points, bands at 4 k-points): 21 s on 4 vCPUs (AMD EPYC).", "Our DFT code, r²SCAN DFPT Γ-point phonons, permittivity and Born charges with their ground state (16 atoms, 30 k-points, further k-points of its own for the field's response): 86 s on 16 vCPUs (AMD EPYC).", "pydefect, finite-size charge corrections, 14 runs: 2 to 4 s each on 4 vCPUs, summing to 35 s.", "Its runs, timed or not, include those on the perfect crystal, and any on an element, but not those behind its hull of competing phases."]}}